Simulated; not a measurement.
{"material": "amorphous Ge₃₈Se₃₄S₂₈", "family": "infrared chalcogenide glasses", "design": {"base": "Se", "second": "Ge", "second_percent": 38, "third": "S", "third_percent": 28, "fourth": null, "fourth_percent": 0}, "nominal_atomic_percent": {"Ge": 38.0, "S": 28.0, "Se": 34.0}, "method": "One cell of this glass, which learned potentials quenched from the melt and DFT then relaxed. One cell's values scatter about the glass's. The melts were cooled under a load, which was chosen to bring six trial glasses near their measured densities. So fast a quench leaves more disorder than a real glass has, and the composition may really crystallise or unmix. VASP then calculated the cells in r²SCAN+rVV10 at one k-point, without spin. A cell counts as relaxed if no force is over 0.15 eV/Å. A learned potential proposes how the ions follow a strain or a field, and directions in which it slides are pinned. That can leave one cell's modulus a fifth too high. The moduli are Voigt's averages, an upper bound. Neighbours are counted within 0.4 Å of the sum of their covalent radii but not across four-membered rings, and their means are over the atoms. The mean bond length averages each kind of bond's median. The formation energy is from the elements' crystals and molecules, whose runs had their own cutoff and k-meshes, with no correction. The electrons' responses are plain r²SCAN's. The spectrum is of independent electrons on a finer mesh, with the empty bands raised by HSE06's shift. Tauc's line is fitted where α is 100,000 to 400,000 per cm. The index is at 1550 nm, from that spectrum alone. The index leaves out the defects' absorption, below the Tauc gap or under 0.25 eV in r²SCAN. A nearly gapless cell's index can be a fifth from the others'.", "check_against_measurements": {"summary": "Against measurements on chalcogenide films and glasses, this method's mean error, and its root-mean-square error in a change, were: density 3% low and 4% (32 cases, and 1 with no value); Young's modulus 14% low and 20% (32 cases); index 7% high and 11% (18 cases); dielectric constant κ 4% high and 24% (8 cases, and 2 with no value); Tauc gap 22% low and 29% (27 cases). Over amorphous materials of all sorts, they were 1% high and 2% for 50 bond lengths, and 1% high and 13% for 53 coordination numbers. Between like materials the Tauc gap did no better than predicting no change. There were too few cases to judge dielectric constant κ. No formation energy or thermal conductivity was compared.", "properties": {"density": {"bar": "met", "least_change_taken_as_resolved": "10%"}, "Young's modulus": {"bar": "missed, with an error in a change of 20%, against a bar of 13% and 44% for predicting no change", "least_change_taken_as_resolved": "22%"}, "refractive index": {"bar": "missed, with an error in a change of 11%, against a bar of 3.5% and 22% for predicting no change", "least_change_taken_as_resolved": "13%"}, "mean bond length": {"bar": "missed, with an error in a change of 2.7% among films, against a bar of 2% and 22% for predicting no change", "least_change_taken_as_resolved": "4%"}, "mean coordination number": {"bar": "missed, with an error in a change of 13% (15% among films), against a bar of 10% and 69% for predicting no change", "least_change_taken_as_resolved": "17%"}}, "failed": {"Tauc gap, between like materials": "an error in a change of 29%, against a bar of 9% and 24% for predicting no change"}}, "atoms_in_the_cell": {"Ge": 38, "S": 28, "Se": 34}, "density_g_per_cm3": 3.815, "youngs_modulus_gpa": 25.796, "mean_coordination": 2.74, "mean_bond_length_angstrom": 2.342, "formation_energy_ev_per_atom": -0.221, "static_dielectric_constant": 10.442, "refractive_index": 2.55, "tauc_gap_ev": 1.441, "bulk_modulus_gpa": 18.226, "shear_modulus_gpa": 10.203, "electronic_dielectric_constant": 6.428, "hse06_gap_between_levels_at_gamma_ev": 1.733, "failures": [], "structure_from_the_learned_potential": {"cubic_cell_side_angstrom": 13.975, "positions_angstrom": {"Ge": [[12.38, 1.716, 10.576], [0.519, 5.827, 0.071], [8.533, 8.861, 8.18], [10.842, 8.012, 5.891], [12.603, 11.428, 8.327], [3.733, 10.889, 7.517], [9.122, 9.742, 2.927], [8.534, 2.816, 10.511], [7.482, 7.38, 1.056], [2.99, 0.404, 2.97], [11.267, 10.72, 12.35], [1.073, 12.976, 6.086], [2.374, 7.447, 11.361], [12.313, 4.492, 4.498], [6.947, 2.689, 3.504], [7.004, 2.381, 13.823], [11.969, 0.749, 5.306], [10.464, 2.114, 2.533], [9.086, 3.909, 13.654], [2.747, 1.978, 4.899], [9.824, 0.175, 7.822], [13.361, 6.14, 7.673], [7.66, 11.444, 5.986], [10.037, 10.794, 8.869], [10.997, 9.943, 1.259], [6.154, 10.701, 1.261], [5.295, 0.283, 11.123], [4.727, 2.064, 6.527], [12.998, 7.503, 2.905], [3.01, 12.818, 13.707], [0.352, 12.598, 12.394], [5.172, 2.912, 9.506], [5.31, 8.522, 9.866], [0.495, 4.511, 10.619], [2.238, 5.388, 3.391], [4.302, 11.745, 3.99], [2.622, 7.594, 7.893], [5.571, 5.245, 2.786]], "S": [[4.863, 10.702, 9.41], [4.247, 2.301, 11.419], [4.708, 6.993, 8.371], [7.264, 9.299, 13.888], [11.202, 8.733, 13.371], [9.815, 13.868, 5.649], [1.557, 5.778, 7.201], [10.087, 3.939, 11.601], [12.997, 6.036, 9.871], [5.009, 12.164, 6.084], [10.997, 3.172, 0.689], [12.646, 6.045, 1.302], [7.859, 7.939, 3.211], [1.087, 1.204, 6.193], [5.447, 6.464, 0.947], [5.09, 13.543, 2.958], [2.591, 5.296, 10.86], [7.661, 4.811, 3.401], [2.401, 13.102, 11.566], [9.531, 11.081, 11.07], [11.127, 6.744, 4.03], [9.448, 6.99, 7.256], [4.042, 3.781, 7.79], [4.42, 8.157, 11.892], [10.293, 3.234, 4.458], [12.112, 4.543, 6.818], [6.918, 9.398, 6.751], [1.297, 3.606, 4.353]], "Se": [[2.838, 9.214, 6.132], [12.987, 9.805, 2.544], [4.848, 2.985, 2.418], [9.276, 2.418, 8.29], [1.916, 12.218, 3.864], [11.056, 12.101, 0.288], [8.248, 12.435, 8.462], [1.09, 7.366, 3.977], [9.163, 6.332, 13.784], [12.902, 12.179, 5.649], [7.844, 0.94, 11.846], [0.583, 2.454, 9.539], [13.66, 4.035, 12.785], [11.907, 0.326, 2.834], [2.483, 0.963, 0.734], [10.167, 10.189, 5.08], [6.878, 4.438, 10.049], [6.966, 1.892, 5.7], [12.03, 13.841, 8.721], [0.925, 7.962, 13.152], [12.907, 8.405, 6.942], [4.533, 9.746, 2.763], [2.02, 12.387, 8.176], [7.807, 11.726, 2.662], [8.177, 1.258, 2.018], [13.304, 10.834, 11.12], [1.218, 11.428, 0.364], [2.466, 4.883, 1.092], [4.225, 6.031, 4.537], [5.59, 0.731, 8.517], [12.919, 0.439, 12.695], [7.578, 8.07, 10.23], [5.307, 12.158, 13.497], [1.525, 8.779, 9.586]]}}, "structure_relaxed_by_dft": {"cubic_cell_side_angstrom": 14.028, "positions_angstrom": {"Ge": [[12.343, 1.699, 10.656], [0.524, 5.912, 14.023], [8.581, 8.881, 8.174], [10.901, 8.09, 5.861], [12.748, 11.463, 8.378], [3.711, 10.926, 7.48], [9.144, 9.818, 2.994], [8.579, 2.839, 10.627], [7.533, 7.424, 1.173], [2.969, 0.527, 2.989], [11.357, 10.753, 12.432], [1.098, 13.168, 6.061], [2.348, 7.428, 11.294], [12.254, 4.521, 4.44], [6.896, 2.64, 3.657], [7.085, 2.429, 13.971], [12.002, 0.767, 5.399], [10.474, 2.116, 2.601], [9.165, 3.973, 13.793], [2.744, 2.268, 4.838], [9.903, 0.148, 7.94], [13.419, 6.164, 7.621], [7.751, 11.545, 6.029], [10.171, 10.75, 8.913], [11.018, 10.034, 1.316], [6.149, 10.74, 1.312], [5.459, 0.289, 11.271], [4.463, 1.505, 6.662], [13.074, 7.617, 2.907], [3.064, 12.849, 13.742], [0.375, 12.634, 12.47], [5.225, 2.835, 9.528], [5.293, 8.486, 9.778], [0.429, 4.512, 10.611], [2.148, 5.433, 3.264], [4.336, 11.856, 4.009], [2.61, 7.583, 7.816], [5.575, 5.231, 2.86]], "S": [[4.803, 10.671, 9.394], [4.331, 2.288, 11.491], [4.699, 6.957, 8.273], [7.292, 9.32, 14.019], [11.322, 8.79, 13.517], [9.864, 13.866, 5.774], [1.549, 5.76, 7.105], [10.093, 4.056, 11.704], [13.021, 6.064, 9.82], [5.084, 12.144, 6.103], [11.067, 3.229, 0.798], [12.746, 6.148, 1.289], [7.894, 8.005, 3.324], [0.988, 1.323, 6.04], [5.509, 6.504, 1.038], [5.086, 13.639, 2.96], [2.544, 5.272, 10.801], [7.621, 4.792, 3.598], [2.402, 13.144, 11.611], [9.607, 10.94, 11.126], [11.158, 6.866, 3.97], [9.532, 7.026, 7.235], [3.981, 3.48, 7.835], [4.42, 8.088, 11.815], [10.271, 3.224, 4.53], [12.152, 4.579, 6.775], [6.987, 9.468, 6.758], [1.08, 3.629, 3.956]], "Se": [[2.768, 9.264, 6.108], [13.002, 9.93, 2.626], [4.911, 2.999, 2.332], [9.428, 2.413, 8.434], [1.954, 12.302, 3.909], [11.119, 12.184, 0.294], [8.37, 12.389, 8.526], [1.171, 7.507, 3.85], [9.228, 6.394, 13.959], [12.978, 12.283, 5.739], [8.019, 0.979, 12.042], [0.476, 2.437, 9.564], [13.637, 4.121, 12.799], [11.949, 0.34, 2.908], [2.521, 0.934, 0.701], [10.219, 10.304, 5.148], [6.912, 4.422, 10.086], [6.845, 1.82, 5.796], [12.132, 13.88, 8.824], [0.851, 8.011, 13.025], [12.992, 8.446, 6.895], [4.513, 9.823, 2.81], [2.121, 12.571, 8.129], [7.795, 11.785, 2.73], [8.197, 1.303, 2.054], [13.381, 10.88, 11.15], [1.259, 11.466, 0.384], [2.538, 5.068, 0.945], [4.1, 5.933, 4.55], [6.032, 0.678, 8.863], [12.93, 0.382, 12.747], [7.565, 8.078, 10.199], [5.385, 12.202, 13.573], [1.512, 8.767, 9.509]]}}, "run_times": ["melt and quench on a learned NEP in LAMMPS, and an anneal on PET-MAD-S 1.6, 6 runs (100 atoms): 1,368 to 1,488 s each on 4 vCPUs (AMD EPYC).", "r²SCAN+rVV10 relaxation in VASP, 6 runs (100 atoms): 388 to 2,645 s each on 16 vCPUs (AMD EPYC, Intel Xeon).", "r²SCAN response to a field in VASP, 4 runs (100 atoms): 1,092 to 2,099 s each on 16 vCPUs (AMD EPYC, Intel Xeon).", "r²SCAN+rVV10 force constants in VASP, 4 runs (100 atoms): 456 to 699 s each on 16 vCPUs (AMD EPYC, Intel Xeon).", "r²SCAN+rVV10 elastic constants in VASP, 6 runs (100 atoms): 673 to 1,601 s each on 16 vCPUs (AMD EPYC, Intel Xeon).", "HSE06 levels in VASP, 4 runs (100 atoms): 160 to 246 s each on 16 vCPUs (AMD EPYC, Intel Xeon).", "r²SCAN optical spectrum in VASP, 4 runs (100 atoms): 469 to 802 s each on 16 vCPUs (AMD EPYC, Intel Xeon)."]}